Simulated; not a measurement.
{"formula": "La2Rh3AuSb4", "space_group": "P-4m2", "property": "Mössbauer parameters", "of": {"nucleus": "121Sb"}, "method": {"name": "r²SCAN", "program": "dft", "known_error": "In our tests its isomer shifts missed 16 measured ones by 0.5 mm/s on average, and its quadrupole couplings missed 83 measured ones of various elements, three of them Sb's, by 10% in the median."}, "notes": ["The parameters are for atoms at rest. Velocities are for the γ ray of 37.13 keV. The coupling is eQVzz, for the ground level's tabulated quadrupole moment Q of −543 mb (Stone, IAEA, INDC(NDS)-0833, 2021). A site's number counts its element's sites in the structure's order.", "The isomer shift is against InSb, from the density at the nucleus by a straight line that is fitted to the measured shifts of 16 sites. In our tests that line put InSb itself at +0.47 mm/s, and not at zero. How well it ranks similar crystals hasn't been tested.", "Spin–orbit coupling is left out, which can move the gradients at and beside Au and Sb. In our tests it moved some heavy elements' by next to nothing, and Bi's in Bi₂Se₃ by over half."], "structure": {"cell": {"a": 4.631, "c": 10.452}, "sites": [["La", "2g", 0, 0.5, 0.2487], ["Rh", "1a", 0, 0, 0], ["Rh", "2g", 0, 0.5, 0.6155], ["Au", "1b", 0.5, 0.5, 0], ["Sb", "1c", 0.5, 0.5, 0.5], ["Sb", "1d", 0, 0, 0.5], ["Sb", "2g", 0, 0.5, 0.8624]], "relaxed_in": "r²SCAN", "starting_structure": "a calculated one from the Alexandria database"}, "values": {"sites": {"Sb1": {"isomer_shift_mm_per_s": 1.42, "quadrupole_coupling_mm_per_s": 6.06, "Vzz_1e21_V_per_m2": -13.8, "asymmetry": 0, "Vzz_axis": "along c"}, "Sb2": {"isomer_shift_mm_per_s": 1.35, "quadrupole_coupling_mm_per_s": 6.34, "Vzz_1e21_V_per_m2": -14.5, "asymmetry": 0, "Vzz_axis": "along c"}, "Sb3": {"isomer_shift_mm_per_s": 1.77, "quadrupole_coupling_mm_per_s": -3.66, "Vzz_1e21_V_per_m2": 8.34, "asymmetry": 0.69, "Vzz_axis": "at right angles to c"}}, "mean_isomer_shift_mm_per_s": 1.57}, "ground_state": {"method": "r²SCAN", "program": "dft", "energy_above_hull_meV_per_atom": 38, "magnetic_order": "none"}, "notes_on_the_results": {"notes": ["By Löwdin's projections, Sb1's valence shell holds 1.53 s and 3.36 p electrons, of which the p orbital along the axis of Vzz holds 1.25 electrons, and the two across it 1.06 each on average; Sb2's valence shell holds 1.54 s and 3.36 p electrons, of which the p orbital along the axis of Vzz holds 1.25 electrons, and the two across it 1.06 each on average; Sb3's valence shell holds 1.55 s and 3.57 p electrons, of which the p orbital along the axis of Vzz holds 1.20 electrons, and the two across it 1.19 each on average. These counts move charge from anions to cations, so they compare only between sites with like neighbours, and to about 0.03 electron. In our tests an imbalance of under 0.2 electron followed the gradient poorly. In a few test crystals an s electron was worth about −19 mm/s of shift, and a p electron +1."]}, "run_times": {"this_property": ["r²SCAN single point with electric field gradients (10 atoms, 1,800 k-points): 29 s on 16 vCPUs (AMD EPYC).", "r²SCAN single point with electric field gradients (10 atoms, 784 k-points): 62 s on 4 vCPUs (AMD EPYC).", "r²SCAN single point (10 atoms, 384 k-points): 35 s on 4 vCPUs (AMD EPYC).", "Together these used 14 vCPU-minutes."]}}